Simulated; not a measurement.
{"material": "R-3c Zr₃O(10-11) on I4/mmm MoSi₂(101)", "family": "joints between two conductors", "design": {"substrate": "MoSi2", "film": "Zr3O", "fit": 1}, "method": "One abrupt interface between two stoichiometric slabs in vacuum, at 0 K, with the film strained to the substrate. Indices are on the axes of each space group's standard setting. Each crystal was relaxed beforehand in r²SCAN+rVV10 in VASP. The learned potential PET-MAD ranked its faces and endings, and with D3 chose the arrangement, and but for magnetic metals and some other magnets set the film's thinning and inner displacements and each slab's far face, which DFT holds as they are. r²SCAN+rVV10 in our DFT code (PAW, 480 eV, dipole correction) relaxed up to 6 Å on each side of the interface, and the same atoms of each slab alone, for up to three pairs of endings. The values are those of the pair with the highest work of separation less the cost of its two cuts, which is the potential's less what the bare slabs gain in DFT.", "check_against_measurements": {"summary": "The works were compared with published values for 30 pairs. The 6 pairs of solid elements, whose values rest on estimated surface energies, were 0.27 J/m² off (root mean square), but the 24 of a metal on a carbide, nitride or boride, mostly measured as liquid drops and then raised by 28% (the median by which the solid metals' calculated surface energies exceed their liquids' measured surface tensions), were 1.3 J/m² too high on average, and their differences hardly beat predicting none (1.15 against 1.26 J/m²). The work functions of 41 faces, nearly all of elements, were 0.31 eV off, and 0.11 eV too low on average. Works between other compounds, and the distance, are unchecked. About a fifth of the library was added after this comparison: most of its magnets, ordered alloys and semimetals, every crystal of over 24 atoms, and those with Pr, Nd or a noble gas.", "properties": {"work of separation": {"bar": "missed, with an error in a change of 1.18 J/m², against a bar of 0.45 and 1.44 for predicting no change", "least_change_taken_as_resolved": "1.45 J/m²"}, "contact potential": {"bar": "missed, with an error in a change of 0.41 eV, against a bar of 0.30 and 0.82 for predicting no change", "least_change_taken_as_resolved": "0.45 eV"}}}, "warnings": ["Nothing tests how far the two crystals would react in time, or whether this interface could be grown. Other faces, endings or oxygen contents can give very different values."], "caution": "Some of these results are doubtful; see the notes after them.", "substrate": {"formula": "MoSi2", "space_group": "I4/mmm", "lattice_lengths_A": [3.198, 3.198, 7.817], "face": "(101)", "cells_in_the_ending": 1, "outer_planes_before_relaxing": "Si, Mo at 1.0 Å, Si at 2.0 Å, Si at 3.0 Å", "on_the_relaxed_bare_face": "each element's outermost atom lies at a depth of 0.0 Å for Si and 0.9 Å for Mo", "bare_work_function_eV": 5.13}, "film": {"formula": "Zr3O", "space_group": "R-3c", "lattice_lengths_A": [5.644, 5.644, 15.541], "face": "(10-11)", "cells_in_the_ending": 1, "outer_planes_before_relaxing": "Zr, Zr at 0.7 Å, O at 1.2 Å, Zr at 1.6 Å", "on_the_relaxed_bare_face": "each element's outermost atom lies at a depth of 0.0 Å for Zr and 0.9 Å for O", "note": "The lattice lengths are the unstrained crystal's, and the bare levels the strained film's.", "bare_work_function_eV": 3.23}, "fit": "5 cells of Zr₃O(10-11) on 11 of MoSi₂(101), with [10-1-2] along [1-2-1], in 148.6 Å² and 232 atoms; the film is strained by −0.6% and −2.5% in the plane and +1.5% along its normal", "values": {"work_of_separation_J_per_m2": 3.65, "shortest_distance_across_A": 2.49, "contact_potential_eV": -1.9}, "standard_errors": {}, "definitions": {"work_of_separation_J_per_m2": "The energy to part the interface into two relaxed slabs, with the film still strained.", "shortest_distance_across_A": "The shortest distance between an atom of the substrate and one of the film.", "contact_potential_eV": "The film's work function less the substrate's, on the bare faces that join."}, "search": ["the learned potential PET-MAD, with D3's dispersion, relaxed 48 placings of 3 pairs of endings, and has a work of separation of 3.98 J/m² for this one", "MoSi₂ ends, before relaxing and in one cell of its face, in Si, Mo at 1.0 Å, Si at 2.0 Å, Si at 3.0 Å", "Zr₃O ends, before relaxing and in one cell of its face, in Zr, Zr at 0.7 Å, O at 1.2 Å, Zr at 1.6 Å"], "other_endings": ["in the same DFT with Zr₃O ending in Zr, O at 0.4 Å, Zr at 0.9 Å, Zr at 1.6 Å, which ranks 0.16 J/m² behind: contact potential −2.04 eV and work of separation 3.50 J/m², with a bare work function of 3.09 eV for Zr₃O and O–Si nearest across (its joined cell's furthest atom, of O, moved 1.85 Å; less sure, for a rearranged joined cell and the start of a reaction or of mixing)", "in the same DFT with Zr₃O ending in O, Zr at 0.4 Å, Zr at 1.2 Å, Zr at 1.9 Å, which ranks 0.60 J/m² behind: contact potential −1.46 eV and work of separation 3.21 J/m², with a bare work function of 3.66 eV for Zr₃O and O–Mo nearest across (its joined cell's furthest atom, of O, moved 2.22 Å; less sure, for a rearranged joined cell and the start of a reaction or of mixing)"], "bonding": "shortest distance across 2.49 Å (O–Si, the film's atom first); contacts within 1.17 times their covalent radii and 0.7 Å of both atoms' shortest: Zr–Si 25.6 per nm² at 2.55–3.25 Å, Zr–Mo 8.8 per nm² at 2.75–3.10 Å", "structure": {"cell_A": [[6.396, 8.446, 0.0], [-7.995, 12.669, 0.0], [0.0, 0.0, 35.84]], "symbols": "Si Mo Si Si Mo Si Si Mo Si Si Mo Si Si Mo Si Si Mo Si Si Mo Si Si Mo Si Si Mo Si Si Mo Si Si Mo Si Si Mo Si Si Mo Si Si Mo Si Si Mo Si Si Mo Si Si Mo Si Si Mo Si Si Mo Si Si Mo Si Si Mo Si Si Mo Si Si Mo Si Si Mo Si Si Mo Si Si Mo Si Si Mo Si Si Mo Si Si Mo Si Si Mo Si Si Mo Si Si Mo Si Si Mo Si Si Mo Si Si Mo Si Si Mo Si Si Mo Si Si Mo Si Si Mo Si Si Mo Si Si Mo Si Si Mo Si Si Mo Si Si Mo Si Zr O Zr Zr Zr O Zr Zr Zr O Zr Zr Zr O Zr Zr Zr O Zr Zr Zr O Zr Zr Zr O Zr Zr Zr O Zr Zr Zr O Zr Zr Zr O Zr Zr Zr O Zr Zr Zr O Zr Zr Zr O Zr Zr Zr O Zr Zr Zr O Zr Zr Zr O Zr Zr Zr O Zr Zr Zr O Zr Zr Zr O Zr Zr Zr O Zr Zr Zr O Zr Zr Zr O Zr Zr Zr O Zr Zr Zr O Zr Zr Zr O Zr Zr", "substrate_atoms": 132, "positions_from_the_learned_potential_A": [[-3.2, 15.75, 6.54], [-3.2, 13.31, 7.43], [-1.6, 15.08, 8.34], [-1.6, 12.67, 9.31], [-3.2, 14.46, 10.33], [-1.6, 16.27, 11.3], [-1.62, 13.87, 12.28], [-3.2, 15.68, 13.26], [-3.2, 13.25, 14.31], [-1.63, 15.06, 15.2], [-4.74, 12.64, 16.27], [-2.95, 12.15, 18.08], [-1.6, 19.97, 6.54], [-1.6, 17.53, 7.43], [-6.39, 10.86, 8.34], [0.0, 16.9, 9.31], [-1.6, 18.69, 10.33], [-6.4, 12.04, 11.3], [-0.01, 18.1, 12.29], [-1.58, 19.91, 13.26], [-1.59, 17.5, 14.28], [-6.41, 10.86, 15.37], [-3.23, 16.97, 16.12], [-1.71, 17.64, 17.99], [-1.6, 11.52, 6.54], [-1.6, 9.09, 7.43], [0.0, 10.86, 8.34], [0.0, 8.45, 9.31], [-1.6, 10.24, 10.33], [0.0, 12.04, 11.3], [0.0, 9.66, 12.28], [-1.6, 11.44, 13.23], [-1.61, 9.02, 14.24], [0.1, 10.83, 15.28], [-3.24, 8.38, 16.13], [-1.74, 10.11, 16.93], [0.0, 15.75, 6.54], [0.0, 13.31, 7.43], [1.6, 15.08, 8.34], [1.6, 12.67, 9.31], [-0.0, 14.46, 10.33], [-4.8, 7.82, 11.3], [1.61, 13.88, 12.28], [-0.02, 15.67, 13.25], [0.0, 13.24, 14.2], [1.58, 15.06, 15.23], [-1.53, 12.56, 16.11], [0.09, 14.33, 17.12], [-4.8, 11.52, 6.54], [-4.8, 9.09, 7.43], [-3.2, 10.86, 8.34], [-3.2, 8.45, 9.31], [-4.8, 10.24, 10.33], [-3.2, 12.04, 11.3], [-3.21, 9.65, 12.28], [-4.81, 11.46, 13.28], [-4.84, 9.02, 14.25], [-3.24, 10.84, 15.16], [-0.03, 16.85, 16.18], [-4.62, 10.04, 17.22], [0.0, 7.3, 6.54], [0.0, 4.87, 7.43], [1.6, 6.63, 8.34], [1.6, 4.23, 9.31], [-0.0, 6.02, 10.33], [1.6, 7.82, 11.3], [1.6, 5.43, 12.27], [-0.02, 7.24, 13.24], [-0.04, 4.81, 14.23], [1.53, 6.65, 15.11], [-1.6, 4.21, 16.19], [0.18, 5.95, 17.3], [1.6, 11.52, 6.54], [1.6, 9.09, 7.43], [3.2, 10.86, 8.34], [3.2, 8.45, 9.31], [1.6, 10.24, 10.33], [3.2, 12.04, 11.3], [3.2, 9.65, 12.27], [1.61, 11.46, 13.25], [1.61, 9.04, 14.24], [3.2, 10.84, 15.2], [0.03, 8.43, 16.15], [1.74, 8.21, 18.04], [-3.2, 7.3, 6.54], [3.2, 13.31, 7.43], [-1.6, 6.63, 8.34], [-1.6, 4.23, 9.31], [-3.2, 6.02, 10.33], [-1.6, 7.82, 11.3], [-1.61, 5.43, 12.28], [-3.2, 7.23, 13.26], [3.21, 13.26, 14.27], [-1.58, 6.61, 15.33], [1.59, 12.71, 16.13], [-3.3, 5.85, 17.41], [1.6, 3.08, 6.54], [-6.39, 13.31, 7.43], [-4.8, 15.08, 8.34], [-4.8, 12.67, 9.31], [-6.4, 14.46, 10.33], [-4.8, 16.27, 11.3], [-4.79, 13.88, 12.3], [1.6, 3.01, 13.25], [-6.36, 13.27, 14.3], [-4.71, 15.08, 15.39], [0.01, 0.06, 16.17], [-6.41, 14.46, 17.25], [3.2, 7.3, 6.54], [3.2, 4.87, 7.43], [4.8, 6.63, 8.34], [-3.2, 16.9, 9.31], [3.2, 6.02, 10.33], [4.8, 7.82, 11.3], [-3.18, 18.11, 12.28], [3.2, 7.24, 13.21], [3.19, 4.82, 14.2], [4.89, 6.66, 15.25], [1.56, 4.23, 16.07], [3.06, 6.05, 16.82], [-1.6, 3.08, 6.54], [4.8, 9.09, 7.43], [0.0, 2.41, 8.34], [0.0, 0.0, 9.31], [4.8, 10.24, 10.33], [0.0, 3.6, 11.3], [0.02, 1.21, 12.29], [-1.6, 3.01, 13.25], [4.83, 9.04, 14.22], [-0.0, 2.41, 15.26], [3.24, 8.42, 16.07], [4.97, 10.07, 17.26], [-1.01, 18.41, 29.3], [0.75, 5.11, 29.06], [-3.34, 16.4, 28.62], [4.52, 6.88, 27.91], [2.07, 5.15, 27.2], [-3.76, 17.63, 26.75], [-1.59, 17.51, 26.31], [-0.54, 6.46, 25.57], [3.89, 6.13, 24.83], [3.15, 8.22, 24.39], [1.47, 4.39, 23.99], [1.38, 7.45, 23.23], [-1.07, 5.68, 22.49], [1.13, 5.55, 22.09], [3.33, 5.49, 21.63], [-1.67, 18.85, 20.77], [0.78, 6.63, 20.13], [-3.54, 18.01, 19.84], [4.36, 7.34, 18.66], [2.86, 4.25, 18.66], [-1.97, 12.5, 29.3], [-1.81, 20.32, 29.06], [-4.3, 10.49, 28.62], [-4.43, 13.64, 27.91], [-6.89, 11.9, 27.2], [-4.72, 11.72, 26.75], [-2.55, 11.59, 26.31], [4.89, 8.99, 25.57], [-5.07, 12.88, 24.83], [-5.8, 14.97, 24.39], [-1.14, 19.57, 23.94], [0.44, 1.51, 23.24], [4.35, 8.24, 22.45], [-1.48, 20.76, 21.98], [-5.68, 12.07, 21.69], [-2.58, 12.86, 20.81], [-0.16, 0.84, 20.01], [-4.62, 12.0, 19.91], [-4.97, 14.02, 19.42], [-6.47, 11.43, 18.38], [2.5, 9.12, 29.3], [-3.73, 8.49, 29.06], [0.18, 7.11, 28.62], [0.04, 10.26, 27.91], [-2.41, 8.53, 27.2], [-0.24, 8.34, 26.75], [1.93, 8.22, 26.31], [-5.02, 9.83, 25.57], [-0.59, 9.5, 24.83], [-1.33, 11.6, 24.39], [-3.03, 7.75, 23.93], [-3.08, 10.78, 23.22], [-5.55, 9.02, 22.44], [-3.35, 8.91, 21.98], [-1.14, 8.82, 21.61], [1.87, 9.49, 20.69], [-3.69, 10.06, 19.99], [-0.05, 8.77, 19.84], [-0.46, 10.88, 19.01], [-1.57, 7.82, 18.46], [-2.93, 6.59, 29.3], [-2.77, 14.4, 29.06], [1.14, 13.03, 28.62], [1.0, 16.17, 27.91], [-1.45, 14.44, 27.2], [0.72, 14.25, 26.75], [-3.5, 5.68, 26.31], [-4.06, 15.75, 25.57], [0.37, 15.42, 24.83], [-0.37, 17.51, 24.39], [-2.05, 13.66, 23.94], [-2.13, 16.71, 23.27], [-4.57, 14.95, 22.5], [-2.36, 14.78, 22.07], [-0.14, 14.68, 21.59], [-3.43, 6.98, 20.78], [-2.65, 16.07, 20.33], [1.18, 14.7, 19.91], [0.51, 16.51, 19.01], [-2.39, 14.79, 17.84], [1.54, 3.21, 29.3], [1.71, 11.03, 29.06], [5.62, 9.65, 28.62], [-0.92, 4.34, 27.91], [3.03, 11.06, 27.2], [-1.2, 2.43, 26.75], [0.97, 2.3, 26.31], [0.42, 12.37, 25.57], [-1.55, 3.59, 24.83], [-2.29, 5.68, 24.39], [2.41, 10.29, 23.89], [2.36, 13.33, 23.21], [-0.1, 11.6, 22.45], [2.07, 11.44, 21.93], [4.26, 11.31, 21.56], [0.95, 3.63, 20.98], [1.74, 12.68, 20.05], [-0.69, 2.87, 19.96], [-1.42, 4.59, 19.05], [2.59, 10.76, 17.89]], "relaxed_positions_A": [[-3.2, 15.75, 6.54], [-3.2, 13.31, 7.43], [-1.6, 15.08, 8.34], [-1.6, 12.67, 9.31], [-3.2, 14.46, 10.33], [-1.6, 16.27, 11.3], [-1.61, 13.86, 12.28], [-3.2, 15.67, 13.26], [-3.2, 13.24, 14.33], [-1.66, 15.06, 15.23], [-4.7, 12.61, 16.33], [-2.91, 12.13, 18.14], [-1.6, 19.97, 6.54], [-1.6, 17.53, 7.43], [-6.39, 10.86, 8.34], [0.0, 16.9, 9.31], [-1.6, 18.69, 10.33], [-6.4, 12.04, 11.3], [-0.0, 18.09, 12.3], [-1.57, 19.89, 13.27], [-1.59, 17.49, 14.31], [-6.37, 10.84, 15.4], [-3.24, 16.94, 16.17], [-1.72, 17.65, 18.02], [-1.6, 11.52, 6.54], [-1.6, 9.09, 7.43], [0.0, 10.86, 8.34], [0.0, 8.45, 9.31], [-1.6, 10.24, 10.33], [0.0, 12.04, 11.3], [-0.0, 9.65, 12.29], [-1.6, 11.43, 13.25], [-1.61, 9.01, 14.24], [0.08, 10.81, 15.27], [-3.23, 8.34, 16.14], [-1.73, 10.09, 16.95], [0.0, 15.75, 6.54], [0.0, 13.31, 7.43], [1.6, 15.08, 8.34], [1.6, 12.67, 9.31], [-0.0, 14.46, 10.33], [-4.8, 7.82, 11.3], [1.61, 13.87, 12.28], [-0.01, 15.65, 13.27], [0.0, 13.23, 14.2], [1.59, 15.05, 15.25], [-1.52, 12.56, 16.13], [0.11, 14.33, 17.09], [-4.8, 11.52, 6.54], [-4.8, 9.09, 7.43], [-3.2, 10.86, 8.34], [-3.2, 8.45, 9.31], [-4.8, 10.24, 10.33], [-3.2, 12.04, 11.3], [-3.21, 9.64, 12.28], [-4.81, 11.45, 13.3], [-4.83, 9.01, 14.28], [-3.23, 10.81, 15.18], [-0.04, 16.82, 16.23], [-4.59, 9.96, 17.32], [0.0, 7.3, 6.54], [0.0, 4.87, 7.43], [1.6, 6.63, 8.34], [1.6, 4.23, 9.31], [-0.0, 6.02, 10.33], [1.6, 7.82, 11.3], [1.6, 5.42, 12.27], [-0.02, 7.23, 13.26], [-0.03, 4.79, 14.24], [1.54, 6.63, 15.14], [-1.6, 4.18, 16.22], [0.1, 5.93, 17.3], [1.6, 11.52, 6.54], [1.6, 9.09, 7.43], [3.2, 10.86, 8.34], [3.2, 8.45, 9.31], [1.6, 10.24, 10.33], [3.2, 12.04, 11.3], [3.2, 9.64, 12.27], [1.61, 11.44, 13.25], [1.61, 9.03, 14.26], [3.19, 10.82, 15.23], [0.05, 8.42, 16.21], [1.76, 8.3, 18.09], [-3.2, 7.3, 6.54], [3.2, 13.31, 7.43], [-1.6, 6.63, 8.34], [-1.6, 4.23, 9.31], [-3.2, 6.02, 10.33], [-1.6, 7.82, 11.3], [-1.61, 5.42, 12.29], [-3.2, 7.21, 13.26], [3.21, 13.24, 14.28], [-1.57, 6.59, 15.33], [1.56, 12.64, 16.16], [-3.29, 5.85, 17.35], [1.6, 3.08, 6.54], [-6.39, 13.31, 7.43], [-4.8, 15.08, 8.34], [-4.8, 12.67, 9.31], [-6.4, 14.46, 10.33], [-4.8, 16.27, 11.3], [-4.8, 13.87, 12.31], [1.61, 2.99, 13.27], [-6.37, 13.25, 14.32], [-4.69, 15.06, 15.45], [0.02, 0.0, 16.21], [-6.42, 14.44, 17.26], [3.2, 7.3, 6.54], [3.2, 4.87, 7.43], [4.8, 6.63, 8.34], [-3.2, 16.9, 9.31], [3.2, 6.02, 10.33], [4.8, 7.82, 11.3], [-3.18, 18.09, 12.29], [3.21, 7.22, 13.23], [3.18, 4.8, 14.22], [4.86, 6.64, 15.22], [1.54, 4.22, 16.14], [3.05, 6.06, 16.84], [-1.6, 3.08, 6.54], [4.8, 9.09, 7.43], [0.0, 2.41, 8.34], [0.0, 0.0, 9.31], [4.8, 10.24, 10.33], [0.0, 3.6, 11.3], [0.02, 1.2, 12.29], [-1.6, 2.99, 13.27], [4.83, 9.03, 14.24], [0.01, 2.39, 15.3], [3.25, 8.4, 16.09], [4.95, 10.01, 17.27], [-1.04, 18.39, 29.37], [0.72, 5.1, 29.12], [-3.36, 16.39, 28.69], [4.49, 6.86, 27.97], [2.04, 5.13, 27.26], [-3.78, 17.62, 26.81], [-1.61, 17.49, 26.38], [-0.57, 6.44, 25.64], [3.86, 6.11, 24.89], [3.12, 8.2, 24.46], [1.43, 4.38, 24.04], [1.38, 7.44, 23.26], [-1.09, 5.67, 22.54], [1.11, 5.54, 22.1], [3.3, 5.46, 21.68], [-1.68, 18.82, 20.83], [0.76, 6.61, 20.14], [-3.55, 18.0, 19.9], [4.28, 7.28, 18.79], [2.93, 4.25, 18.63], [-2.0, 12.48, 29.37], [-1.84, 20.3, 29.12], [-4.32, 10.48, 28.69], [-4.46, 13.62, 27.97], [-6.91, 11.89, 27.26], [-4.74, 11.7, 26.81], [-2.57, 11.58, 26.38], [4.87, 8.97, 25.64], [-5.09, 12.87, 24.89], [-5.83, 14.96, 24.46], [-1.16, 19.56, 23.99], [0.42, 1.48, 23.28], [4.34, 8.23, 22.49], [-1.5, 20.74, 22.03], [-5.7, 12.09, 21.71], [-2.59, 12.84, 20.87], [-0.18, 0.81, 20.03], [-4.63, 11.99, 19.93], [-4.94, 13.99, 19.42], [-6.44, 11.4, 18.43], [2.48, 9.1, 29.37], [-3.75, 8.47, 29.12], [0.15, 7.1, 28.69], [0.02, 10.24, 27.97], [-2.44, 8.51, 27.26], [-0.27, 8.33, 26.81], [1.91, 8.2, 26.38], [-5.05, 9.82, 25.64], [-0.62, 9.49, 24.89], [-1.35, 11.58, 24.46], [-3.06, 7.74, 23.99], [-3.09, 10.78, 23.27], [-5.58, 9.03, 22.51], [-3.37, 8.91, 22.05], [-1.16, 8.81, 21.64], [1.86, 9.48, 20.76], [-3.71, 10.06, 20.11], [-0.08, 8.74, 19.85], [-0.43, 10.83, 19.03], [-1.61, 7.86, 18.5], [-2.96, 6.57, 29.37], [-2.79, 14.39, 29.12], [1.11, 13.01, 28.69], [0.98, 16.15, 27.97], [-1.48, 14.42, 27.26], [0.69, 14.24, 26.81], [-3.53, 5.66, 26.38], [-4.09, 15.73, 25.64], [0.34, 15.4, 24.89], [-0.39, 17.49, 24.46], [-2.07, 13.64, 23.99], [-2.13, 16.69, 23.32], [-4.6, 14.93, 22.57], [-2.38, 14.76, 22.11], [-0.17, 14.67, 21.63], [-3.47, 7.0, 20.87], [-2.7, 16.04, 20.38], [1.18, 14.71, 19.96], [0.49, 16.52, 19.06], [-2.36, 14.77, 17.89], [1.52, 3.19, 29.37], [1.68, 11.01, 29.12], [5.59, 9.63, 28.69], [-0.94, 4.33, 27.97], [3.0, 11.04, 27.26], [-1.22, 2.41, 26.81], [0.95, 2.29, 26.38], [0.39, 12.35, 25.64], [-1.58, 3.57, 24.89], [-2.31, 5.67, 24.46], [2.4, 10.28, 23.95], [2.35, 13.3, 23.26], [-0.13, 11.58, 22.49], [2.06, 11.42, 21.97], [4.25, 11.28, 21.59], [0.96, 3.62, 20.98], [1.75, 12.69, 20.13], [-0.7, 2.86, 20.0], [-1.44, 4.58, 19.07], [2.62, 10.81, 17.93]], "largest_force_eV_per_A": 0.065}, "notes_on_the_results": {"warnings": ["The joined cell has rearranged, moving an atom of Si in MoSi₂ by 2.5 Å and an atom of Zr in Zr₃O by 1.9 Å, and another search could end elsewhere.", "The crystals have begun to react or mix, and the values include that. These atoms have lost at least half of their shortest bonds to their own crystal, and are bonded to the other: 1 Si of MoSi₂ (from Si to Zr) and 2 Zr of Zr₃O (from O to Si)."]}, "run_times": ["structure search with the learned potential PET-MAD and D3 (232 atoms): 645 s on 16 vCPUs (AMD EPYC).", "r²SCAN+rVV10 relaxation of a slab in our DFT code, 7 runs (100 to 232 atoms): 84 to 3,417 s each on 16 vCPUs (AMD EPYC, Intel Xeon).", "r²SCAN+rVV10 single point of a slab in our DFT code, 7 runs (100 to 232 atoms): 77 to 1,066 s each on 16 vCPUs (Intel Xeon)."]}